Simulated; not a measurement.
{"formula": "NiRhPtZn", "space_group": "I-4m2", "property": "relaxed structure and formation energy", "method": {"name": "r²SCAN", "program": "dft", "known_error": "On magnetic metals in our tests, it missed measured formation enthalpies by 0.08 eV per atom and volumes by 2% on average. Its competing phases and elements may have used any of our builds. Put on one zero, their energies agreed within 0.13 meV per atom in nine of ten, but about one magnetic run in fifty ended in another state."}, "notes": ["A learned potential took the relaxation's first steps, and DFT finished it. No distortion of lower symmetry was looked for, except any that an order of spins or orbitals brings, so the crystal may be unstable against one.", "The values with spin–orbit coupling rest on a further run, with no atom moved and the spins started along c. All the others leave it out.", "The hull is built from a list of measured and predicted phases of these elements, in the same method. Most of those were relaxed by a learned potential and then loosely by DFT, which in a few left the potential's cell as it was.", "In our tests the cohesive energies of 22 transition metals missed by 0.4 eV per atom on average, and a compound carries its elements' errors in proportion.", "The states at the Fermi level are averaged over about 0.1 eV.", "Our list of phases has no other structure of this formula, so none was compared.", "r²SCAN can give a metal moments that are too large, or that the real one lacks, and can choose the wrong order."], "values": {"formation_energy_eV_per_atom": -0.286, "energy_above_hull_meV_per_atom": 42, "cohesive_energy_eV_per_atom": 4.6, "band_gap_eV": 0.0, "states_at_fermi_level_per_eV_per_atom": 0.48, "unenhanced_sommerfeld_coefficient_mJ_per_K2_per_mol_of_atoms": 1.14, "density_g_per_cm3": 13.2, "volume_Å3_per_atom": 13.27, "magnetic_order": "ferromagnetic", "kind_of_order_is_decided_in_this_method": true, "net_moment_μB_per_formula_unit": 1.75, "formation_energy_with_spin_orbit_eV_per_atom": -0.277, "band_gap_with_spin_orbit_eV": 0.0, "states_at_fermi_level_with_spin_orbit_per_eV_per_atom": 0.51, "dimensions_of_bonding": 3, "is_polar": false, "nearest_neighbours_Å": {"Ni–Pt": 2.61, "Ni–Rh": 2.61, "Rh–Zn": 2.61}, "neighbours": {"Ni": "4 Rh at 2.61 Å, 4 Pt at 2.61 Å and 4 Zn at 2.79 Å [cuboctahedron]", "Rh": "4 Ni at 2.61 Å, 4 Zn at 2.61 Å and 4 Pt at 2.79 Å [cuboctahedron]", "Pt": "4 Ni at 2.61 Å, 4 Zn at 2.61 Å and 4 Rh at 2.79 Å [cuboctahedron]", "Zn": "4 Rh at 2.61 Å, 4 Pt at 2.61 Å and 4 Ni at 2.79 Å [cuboctahedron]"}, "shortest_distances_of_other_pairs_Å": {"Ni–Ni": 3.95, "Rh–Rh": 3.95, "Pt–Pt": 3.95, "Zn–Zn": 3.95}, "lowest_mixture_of_other_formulas": [{"formula": "RhPtZn2", "space_group": "Fm-3m", "share_of_atoms": 0.5, "formation_energy_eV_per_atom": -0.58, "structure_is_from": "the Materials Project"}, {"formula": "Ni3Pt", "space_group": "Pm-3m", "share_of_atoms": 0.25, "formation_energy_eV_per_atom": -0.09, "structure_is_from": "the Materials Project"}, {"formula": "NiPt", "space_group": "P4/mmm", "share_of_atoms": 0.125, "formation_energy_eV_per_atom": -0.132, "structure_is_from": "the Materials Project"}, {"formula": "Rh", "share_of_atoms": 0.125}], "energy_above_that_mixture_meV_per_atom": 42}, "structure": {"cell": {"a": 3.946, "c": 6.821}, "sites": [["Ni", "2a", 0, 0, 0], ["Rh", "2c", 0, 0.5, 0.25], ["Pt", "2d", 0, 0.5, 0.75], ["Zn", "2b", 0, 0, 0.5]], "relaxed_in": "r²SCAN", "before_relaxation": {"source": "a calculated one from the Alexandria database", "space_group": "I-4m2", "cell": {"a": 3.941, "c": 7.071}, "sites": [["Ni", "2a", 0, 0, 0], ["Rh", "2c", 0, 0.5, 0.25], ["Pt", "2d", 0, 0.5, 0.75], ["Zn", "2b", 0, 0, 0.5]]}}, "notes_on_the_results": {"notes": ["The formation energy is relative to ferromagnetic fcc Ni, fcc Rh, fcc Pt and hcp Zn."]}, "run_times": {"relaxation_and_ground_state": ["The learned potential PET-OMat, first guess at the structure, which DFT may not use (4 atoms): 10 s on 4 vCPUs (AMD EPYC).", "r²SCAN single point, 11 runs: from 7 s (4 atoms, 600 k-points, light settings) to 37 s (8 atoms, 300 k-points, spin-polarised, light settings) on 4 vCPUs (AMD EPYC), summing to 3.5 min.", "r²SCAN single point, 4 runs (16 atoms, spin-polarised): from 13 s (147 k-points, light settings) to 42 s (256 k-points, light settings) on 16 vCPUs (AMD EPYC), summing to 1.7 min.", "r²SCAN relaxation (4 atoms, 800 k-points, spin-polarised, 6 steps): 32 s on 4 vCPUs (AMD EPYC).", "r²SCAN relaxation, 2 runs (spin-polarised, 5 steps): 25 s (4 atoms, 4,000 k-points) and 27 s (16 atoms, 200 k-points) on 16 vCPUs (AMD EPYC).", "r²SCAN single point with band energies (4 atoms, 4,000 k-points, bands at 336 k-points, spin-polarised): 19 s on 16 vCPUs (AMD EPYC).", "r²SCAN single point with density of states (4 atoms, 15×15×15 k-mesh, spin-polarised): 24 s on 16 vCPUs (AMD EPYC).", "r²SCAN+SOC single point with density of states (4 atoms, 15×15×15 k-mesh): 47 s on 16 vCPUs (AMD EPYC).", "Together these used 83 vCPU-minutes."]}}